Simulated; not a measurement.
{"formula": "CeRuSi2", "space_group": "P2_1/m", "property": "magnetic moments under pressure", "method": {"name": "r²SCAN, from cells of slightly less and more volume with the shape and atoms relaxed, at 0 K", "program": "dft", "known_error": "In our tests of r²SCAN on three strongly magnetic metals, the net moment's fall with pressure was within 12% of the measured one in two of them, but three times too small in YFe₂, and in 29 crystals whose d ln m/d ln V was 1 or more, another meta-GGA found no magnetic order in half, and typically differed by a factor of two in the rest."}, "notes": ["The remaining notes are on the crystal's structure and ground state.", "r²SCAN leaves the 4f electron of trivalent Ce at the Fermi level, which can make an insulator a metal. A partly filled 4f shell has several states in r²SCAN, and a calculation can end in one that is up to 0.1 eV per atom above the lowest.", "r²SCAN can give a metal moments that are too large, or that the real one lacks, and can choose the wrong order."], "caution": "Some of these results are doubtful; see the notes after them.", "values": {"log_moment_slope_with_log_volume": null, "hydrostatic_bulk_modulus_GPa": null}, "structure": {"cell": {"a": 4.459, "b": 4.106, "c": 8.271, "beta": 102.77}, "sites": [["Ce", "2e", 0.0929, 0.25, 0.2021], ["Ru", "2e", 0.385, 0.25, 0.6126], ["Si", "2e", 0.4632, 0.25, 0.9086], ["Si", "2e", 0.8327, 0.25, 0.506]], "relaxed_in": "r²SCAN", "starting_structure": "a calculated one from the Materials Project"}, "ground_state": {"method": "r²SCAN", "program": "dft", "energy_above_hull_meV_per_atom": 0, "magnetic_order": "antiferromagnetic"}, "notes_on_the_results": {"notes": ["Under pressure the energy jumps in a strained cell, as it does where the electrons end in another state, so the numbers that follow may be far off, and don't count as results. With 2% less and more volume (steps of 0.02 in ln V), and the shape and atoms relaxed, in the same magnetic order, the pressure changes by +2.58 and −2.22 GPa, which is a bulk modulus of 120 GPa. Each 1% of volume changes a by 0.30%, b by 0.39% and c by 0.31%, and the angles too. The integral of the spin density's size, which is 0.25 μB per atom, changes by −3.22% when squeezed and by −1.38% when stretched. Those make no single slope, as where the spin state changes. The squeezed side alone gives a d ln m/d ln V of 1.61 and the stretched side −0.69, and neither counts as a result.", "Its elastic constants didn't settle whether the structure is mechanically stable, and these results are for it with its symmetry kept."]}, "run_times": {"this_property": ["r²SCAN relaxation in a fixed cell, 9 runs (16 atoms, 300 k-points, spin-polarised): from 3.0 min (3 steps) to 4.9 min (5 steps) on 16 vCPUs (AMD EPYC), summing to 39 min."]}}